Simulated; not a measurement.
{"step": "Si• + HF → Si–F + H", "site": "a dangling bond on Si, backed by three Si (a centre of the Pb family)", "place": "0.9 Å into the Si from interface 1, Si(001) under Si₄O₅N₂", "stack": "Si₄O₅N₂ on Si(001)", "series": ["a molecule that passivates one dangling bond and frees an H atom (at H119, a dangling bond on Si, backed by three Si (a centre of the Pb family)) in a stack of Si₄O₅N₂ on Si(001), by the molecule", "the step X• + HF → X–F + H (X is the site's own atom), at the dangling bonds in a stack of Si₄O₅N₂ on Si(001)"], "model": "The clean cell has 236 atoms and is 11.5 × 11.5 Å in the plane. It repeats 18 Å of Si and 11 Å of amorphous Si₄O₅N₂, with no vacuum. In the plane the Si has r²SCAN's lattice constant (a = 5.444 Å). The film is one small, fully bonded network of about 2.4 g/cm³, which stands in for the glass. The channel's atoms with one, two and three bonds to O or N number 4, 4 and 1 at interface 1, and 4, 5 and 3 at interface 2. The cell is one of 48 networks that were annealed by switching bonds under a model of springs, with six H atoms on chosen sorts of site. The learned potential PET-MAD relaxed the lowest, and r²SCAN chose among eight for a low energy, a clean gap, a small field in the channel and a usual density. The cell was aged until 47 anneals and pushes with PET-MAD proposed nothing that r²SCAN put 0.01 eV lower. r²SCAN then relaxed its atoms and its period. A real interface has many local structures, and this is only one.", "method": "Plane-wave PAW DFT in our DFT code, with waves that fade out about a cutoff of 510 eV and end at 561, the one k-point (¼, ¼, ¼) and 0.01 eV of Gaussian smearing. A model of springs sketched routes for this step, with its possible partners and the sides from which they meet. PET-MAD and another learned potential followed those, and proposed 3 routes. The meta-GGA r²SCAN took a single point at each one's top, and relaxed the ends of each, with all atoms free in a fixed lattice. It ran a climbing-image nudged elastic band of five inner images on 2 of them, and the one with about the lowest top is given, with a preference for the named bonds and for low ends. The screened hybrid HSE06 then relaxed that route's ends and band again. The values in the double range-separated hybrid HISS and the long-range corrected hybrid LC-ωPBE are single points on HSE06's structures. The values in r²SCAN+rVV10 and the GGA RPBE are single points on r²SCAN's structures. The periodic images of each stage's fitted dipole are removed by this study's own model of layered dielectrics. Every functional's start, top and end were solved with a search for lower electronic states. This is one step at one site of one model, and another mechanism can be lower. The energies have no vibrations, tunnelling or temperature.", "known_errors": "Against 10 measured activation energies of H₂'s reaction with dangling bonds and of the H's loss, with zero-point terms, HSE06 was 0.35 eV off on average (16% of their size). That missed our marks, but beat predicting no change between like cases. The others' mean misses were: HISS 0.36 eV (17%), r²SCAN 0.39 eV (18%). At the Si and Ge of a channel, its barriers counted from H₂ in the gas were on average 0.33 eV too low (21%), and its energies to free an H atom 0.48 eV too high (18%). Some of the measured barriers count from H₂ dissolved in the oxide, which could move that first error by 0.1 eV (6%) either way. Those are all in Si, SiGe, SiC or SiO₂, and no other material's, passivant's or step's energy was checked. In 162 cases drawn at random, a wider search from another seed found a top over 0.1 eV lower in r²SCAN for 11, by up to 1.05 eV (65% of its barrier). In 124 cases, VASP's r²SCAN barrier on the same structures differed by 0.01 eV on average (0.9%). A site alone was relaxed once from the clean stack's structure, with no search for lower forms. ", "notes": ["In HSE06 and r²SCAN the H that is given off ends bonded to Si100, and not as a free atom.", "In HSE06 the program warned that an end may lie above its minimum, which would make the barrier from it too low.", "In HSE06 the path passes a well of at least 0.21 eV, so it is more than one step, and only one of its tops was climbed.", "In HSE06 the path dips at least 0.21 eV under its start on that side of the top, so the barrier from that dip is higher."], "conventions": "The reaction energy is the end's less the start's. Each is this route's own local minimum, with the reactants or the products side by side, and their lowest form can lie well under it. Atoms keep their numbers in the clean stack, but for added ones and the site's own H, which follow those, and z runs across the layers. Each near atom is given in one periodic image, so a bond may cross the cell's edge. An IAO charge is an atom's charge in our DFT code's intrinsic atomic orbitals.", "bonds_in_HSE06": {"broken": ["F237–H238"], "formed": ["Si100–H238", "Si112–F237"]}, "barrier_eV": {"HSE06": 0.72, "HISS": 0.89, "LC-ωPBE": 1.15, "r²SCAN": 0.66, "r²SCAN+rVV10": 0.66, "RPBE": 0.49}, "reverse_barrier_eV": {"HSE06": 1.3, "HISS": 1.46, "LC-ωPBE": 1.66, "r²SCAN": 1.31, "r²SCAN+rVV10": 1.28, "RPBE": 1.15}, "reaction_energy_eV": {"HSE06": -0.58, "HISS": -0.58, "LC-ωPBE": -0.51, "r²SCAN": -0.65, "r²SCAN+rVV10": -0.62, "RPBE": -0.66}, "eV over the neutral dangling bond alone and HF in the gas": {"start": {"HSE06": 0.71, "HISS": 0.73, "LC-ωPBE": 0.7, "r²SCAN": 0.47, "r²SCAN+rVV10": 0.3, "RPBE": 1.06}, "top": {"HSE06": 1.43, "HISS": 1.61, "LC-ωPBE": 1.85, "r²SCAN": 1.13, "r²SCAN+rVV10": 0.96, "RPBE": 1.54}, "end": {"HSE06": 0.13, "HISS": 0.15, "LC-ωPBE": 0.19, "r²SCAN": -0.18, "r²SCAN+rVV10": -0.32, "RPBE": 0.39}}, "eV over the neutral passivated site alone and a free H atom": {"start": {"HSE06": -0.12, "HISS": -0.02, "LC-ωPBE": 0.04, "r²SCAN": -0.26, "r²SCAN+rVV10": -0.34, "RPBE": -0.05}, "top": {"HSE06": 0.6, "HISS": 0.87, "LC-ωPBE": 1.19, "r²SCAN": 0.4, "r²SCAN+rVV10": 0.33, "RPBE": 0.44}, "end": {"HSE06": -0.7, "HISS": -0.59, "LC-ωPBE": -0.47, "r²SCAN": -0.9, "r²SCAN+rVV10": -0.96, "RPBE": -0.71}}, "reaction_energy_between_the_separated_parts_eV": {"HSE06": 0.83, "HISS": 0.74, "LC-ωPBE": 0.66, "r²SCAN": 0.72, "r²SCAN+rVV10": 0.64, "RPBE": 1.11}, "agreement_of_the_functionals": {"spread_of_the_barrier": "0.66 eV, or 92% of HSE06's barrier", "all_give_the_reaction_energy_one_sign": true}, "paths": {"HSE06": {"distance_along_it_angstrom": [0.0, 1.44, 3.08, 4.16, 5.22, 6.14, 7.3], "uncorrected_energy_eV": [0.0, -0.21, 0.2, 0.31, 0.72, -0.44, -0.58], "lengths_angstrom": {"Si100–H238": [4.13, 3.75, 3.43, 2.63, 1.88, 1.51, 1.57], "Si112–F237": [3.04, 2.82, 2.56, 2.46, 1.87, 1.65, 1.64], "F237–H238": [0.96, 0.99, 0.96, 0.93, 1.14, 2.06, 2.73]}}, "r²SCAN": {"distance_along_it_angstrom": [0.0, 1.17, 2.33, 3.37, 4.34, 5.94, 6.16], "uncorrected_energy_eV": [0.0, 0.2, 0.21, 0.38, 0.66, -0.63, -0.65], "lengths_angstrom": {"Si100–H238": [4.1, 3.5, 3.39, 2.56, 1.87, 1.55, 1.55], "Si112–F237": [3.02, 2.81, 2.52, 2.47, 1.91, 1.64, 1.64], "F237–H238": [0.98, 0.95, 0.98, 0.94, 1.14, 2.48, 2.6]}}}, "hydrogen's_vibrations_in_r²SCAN": {"moving_atoms_with_all_others_held": ["H238"], "harmonic_modes_per_cm": {"start": [365, 642, 2751], "top": ["723i", 598, 666], "end": [407, 504, 1752]}, "zero_point_energy_to_add_eV": {"barrier": {"H": -0.155, "D": -0.109}, "reverse_barrier": {"H": -0.087, "D": -0.061}, "reaction_energy": {"H": -0.068, "D": -0.048}}}, "rates": {"about": "Estimates as (kT/h) exp(−barrier/kT), with any zero-point term above, and with no entropy or tunnelling. They are for atoms that already lie as at that end, so the supply of a reactant isn't in them. A barrier under 0.15 eV has none, nor has a path with no top between its ends, or an end that is held or that lies over a dip. The isotope ratio is from the harmonic partition functions of the modes above. An error of 0.1 eV is a factor of 18 at 125 °C, and of 6 at 400 °C.", "forward at 125 °C": {"log10_per_second": {"r²SCAN": 6.5, "r²SCAN+rVV10": 6.5, "RPBE": 8.7}, "spread_in_decades": 2.2, "rate_over_that_with_D_for_every_moving_H": 4.0}, "forward at 400 °C": {"log10_per_second": {"r²SCAN": 9.4, "r²SCAN+rVV10": 9.4, "RPBE": 10.6}, "spread_in_decades": 1.2, "rate_over_that_with_D_for_every_moving_H": 2.3}, "reverse at 125 °C": {"log10_per_second": {"HSE06": -2.4, "HISS": -4.5, "LC-ωPBE": -7.0, "r²SCAN": -2.6, "r²SCAN+rVV10": -2.2, "RPBE": -0.5}, "spread_in_decades": 6.5, "rate_over_that_with_D_for_every_moving_H": 2.3}, "reverse at 400 °C": {"log10_per_second": {"HSE06": 4.1, "HISS": 2.9, "LC-ωPBE": 1.4, "r²SCAN": 4.0, "r²SCAN+rVV10": 4.2, "RPBE": 5.2}, "spread_in_decades": 3.8, "rate_over_that_with_D_for_every_moving_H": 1.8}}, "electrons_in_HSE06": {"gap of Si, eV": 1.13, "start": {"iao_charges": {"F237": -0.44, "H238": 0.4, "Si112": -0.15}, "hirshfeld_spins": {"Si112": 0.54}, "localised orbitals over the valence edge of Si": [{"eV": 0.99, "spin": "down", "filling": 0.0, "largest_shares": {"Si112": 0.37, "H238": 0.11}}]}, "top": {"iao_charges": {"F237": -0.45, "H238": 0.28, "Si112": 0.19}, "hirshfeld_spins": {"Si112": 0.21, "Si109": 0.07, "Si93": 0.04, "Si110": 0.04}, "localised orbitals over the valence edge of Si": [{"eV": 1.07, "spin": "up", "filling": 1.0, "largest_shares": {"Si112": 0.19, "Si109": 0.06, "H238": 0.06, "Si93": 0.05}}]}, "end": {"iao_charges": {"F237": -0.56, "H238": -0.08, "Si112": 0.49}, "hirshfeld_spins": {"H238": 0.13, "Si115": 0.13, "Si92": 0.13, "Si100": 0.12}, "localised orbitals over the valence edge of Si": [{"eV": 0.37, "spin": "up", "filling": 1.0, "largest_shares": {"H238": 0.13, "Si92": 0.12, "Si115": 0.1, "Si100": 0.1}}]}}, "ends_in_HSE06": {"start": [{"atom": "F237", "bonds_angstrom": {"H238": 0.963}}, {"atom": "H238", "bonds_angstrom": {"F237": 0.963}}, {"atom": "Si112", "bonds_angstrom": {"Si103": 2.297, "Si104": 2.353, "Si118": 2.367}, "bond_angles_degrees": [116.3, 117.4, 123.9]}], "end": [{"atom": "F237", "bonds_angstrom": {"Si112": 1.641}}, {"atom": "H238", "bonds_angstrom": {"Si100": 1.565}}, {"atom": "Si112", "bonds_angstrom": {"F237": 1.641, "Si103": 2.324, "Si104": 2.349, "Si118": 2.363}, "bond_angles_degrees": [93.1, 94.3, 101.7, 115.5, 118.4, 122.4]}]}, "near_atoms_in_HSE06_angstrom": {"start": {"H238": [1.87, -1.03, 0.73], "F237": [2.37, -0.36, 1.2], "Si100": [-1.26, 1.2, -0.8], "Si109": [0.68, 2.0, 0.44], "O222": [0.83, 1.43, 1.97], "Si93": [-1.15, -0.72, -2.18], "Si112": [0.76, -2.8, 0.39], "Si103": [-1.18, -2.69, -0.83], "Si105": [2.6, 1.42, -0.88], "O213": [-2.31, -1.34, 1.89], "N134": [0.06, -0.96, 3.25], "Si97": [2.67, -0.6, -2.18], "Si180": [0.91, 0.62, 3.39], "Si115": [-3.47, 1.42, 0.12], "Si118": [0.86, -2.52, 2.74], "Si104": [2.76, -2.55, -0.82], "Si157": [-1.67, -1.13, 3.39], "O231": [-1.43, 3.01, 2.86], "O199": [-4.22, 0.31, 1.14], "N136": [-3.25, 2.99, 0.79], "N132": [2.48, 0.09, 3.92], "N139": [2.57, -2.56, 2.97], "Si163": [3.54, -1.11, 3.13], "Si114": [4.63, 1.99, 0.16], "N125": [4.76, -1.19, 1.84], "Si113": [4.62, -2.53, 0.71], "N129": [0.21, -4.02, 3.46], "O205": [5.03, 1.44, 1.69], "O224": [0.39, 5.39, 1.62]}, "top, those over 0.1 Å from the start": {"H238": [0.0, 0.0, 0.0], "F237": [0.74, -0.74, 0.44], "Si109": [0.78, 2.05, 0.47], "O222": [0.99, 1.39, 1.96], "Si112": [0.75, -2.61, 0.39], "N125": [4.65, -1.09, 1.8]}, "end, those over 0.1 Å from the start": {"H238": [-1.56, 0.59, 0.73], "F237": [0.83, -0.7, 0.42], "Si100": [-1.24, 1.15, -0.7], "O222": [1.02, 1.4, 1.96], "Si112": [0.75, -2.33, 0.39], "Si115": [-3.56, 1.44, 0.07], "N125": [4.63, -1.1, 1.79]}}, "other_routes_in_r²SCAN": ["Its top lies 0.46 eV under the given one's, and in it Si103–Si112 also breaks."], "run_times": ["r²SCAN relaxation in our DFT code (236 atoms): 60 s on 16 vCPUs (AMD EPYC).", "r²SCAN single point with a search for lower states in our DFT code, 6 runs (235 to 237 atoms): 82 to 322 s each on 16 vCPUs (AMD EPYC, Intel Xeon).", "sketches of the reaction's routes from a model of springs: 6 s on 2 vCPUs (AMD EPYC).", "searches for saddles and their ends with a learned potential, and not DFT (237 atoms): 100 s on one shared H100.", "r²SCAN single point in our DFT code, 3 runs (237 atoms): 51 to 133 s each on 16 vCPUs (AMD EPYC, Intel Xeon).", "r²SCAN relaxation of a reaction's end in our DFT code, 8 runs (235 to 237 atoms): 57 to 285 s each on 16 vCPUs (AMD EPYC, Intel Xeon).", "search of the reaction's routes with the learned potential PET-MAD (237 atoms): 1,140 s on 16 vCPUs (AMD EPYC).", "r²SCAN elastic band in our DFT code, 2 runs (237 atoms): 1,305 to 1,666 s each on 16 vCPUs (AMD EPYC).", "HSE06 relaxation in our DFT code (236 atoms): 245 s on 16 vCPUs (AMD EPYC).", "HSE06 single point with a search for lower states in our DFT code, 6 runs (235 to 237 atoms): 29 to 40 s each on one H200.", "HSE06 relaxation of a reaction's end in our DFT code, 4 runs (235 to 237 atoms): 13 to 26 s each on one H200.", "HSE06 elastic band in our DFT code (237 atoms): 210 s on one H200.", "HISS single point with a search for lower states in our DFT code, 6 runs (235 to 237 atoms): 43 to 56 s each on one H200.", "RPBE single point with a search for lower states in our DFT code, 6 runs (235 to 237 atoms): 75 to 248 s each on 16 vCPUs (AMD EPYC, Intel Xeon).", "r²SCAN+rVV10 single point with a search for lower states in our DFT code, 6 runs (235 to 237 atoms): 116 to 316 s each on 16 vCPUs (Intel Xeon).", "LC-ωPBE single point with a search for lower states in our DFT code, 5 runs (235 to 237 atoms): 59 to 82 s each on one H200.", "LC-ωPBE single point with a search for lower states in our DFT code (236 atoms): 68 s on one H100.", "r²SCAN displacements of hydrogen in our DFT code, 3 runs (237 atoms): 242 to 341 s each on 16 vCPUs (AMD EPYC, Intel Xeon)."]}